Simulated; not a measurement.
{"formula": "K2HgGeTe4", "space_group": "I-42m", "property": "relaxed structure and formation energy", "method": {"name": "r²SCAN+rVV10", "program": "dft"}, "notes": ["A learned potential took the relaxation's first steps, and DFT finished it. No distortion of lower symmetry was looked for, except any that an order of spins or orbitals brings, so the crystal may be unstable against one.", "The values with spin–orbit coupling rest on a further run, with no atom moved. All the others leave it out.", "The hull is built from a list of measured and predicted phases of these elements, in the same method. Most of those were relaxed by a learned potential and then loosely by DFT, which in a few left the potential's cell as it was.", "Our list of phases has no other structure of this formula, so none was compared.", "With spin–orbit coupling a gap in r²SCAN+rVV10 is usually too narrow, so it needn't be nearer the real one than the gap without."], "caution": "Some of these results are doubtful; see the notes after them.", "values": {"formation_energy_eV_per_atom": -0.634, "energy_above_hull_meV_per_atom": 0, "cohesive_energy_eV_per_atom": 2.72, "band_gap_eV": 0.47, "gap_is_direct": false, "least_direct_gap_eV": 0.64, "density_g_per_cm3": 5.47, "volume_Å3_per_atom": 32.71, "magnetic_order": "none", "formation_energy_with_spin_orbit_eV_per_atom": -0.635, "band_gap_with_spin_orbit_eV": 0.34, "least_direct_gap_with_spin_orbit_eV": 0.58, "dimensions_of_bonding": 3, "is_polar": false, "nearest_neighbours_Å": {"Ge–Te": 2.62, "Hg–Te": 2.87, "K–Te": 3.54}, "neighbours": {"K": "8 Te (4 at 3.54 and 4 at 3.73 Å) and 2 K at 3.62 Å", "Hg": "4 Te at 2.87 Å [HgTe₄ tetrahedron, angles 92 to 119°]", "Ge": "4 Te at 2.62 Å [GeTe₄ tetrahedron, angles 104 to 112°]", "Te": "1 Ge at 2.62 Å, 1 Hg at 2.87 Å (Ge–Te–Hg 82°) and 4 K (2 at 3.54 and 2 at 3.73 Å)"}, "shortest_distances_of_other_pairs_Å": {"Hg–Ge": 3.62}, "lowest_mixture_of_other_formulas": [{"formula": "K2GeTe3", "space_group": "Cmce", "share_of_atoms": 0.75, "formation_energy_eV_per_atom": -0.757, "structure_is_by_analogy": true}, {"formula": "HgTe", "space_group": "F-43m", "share_of_atoms": 0.25, "formation_energy_eV_per_atom": -0.161, "structure_is_from": "the Materials Project"}], "energy_above_that_mixture_meV_per_atom": -25}, "structure": {"cell": {"a": 8.504, "c": 7.238}, "sites": [["K", "4c", 0, 0.5, 0], ["Hg", "2a", 0, 0, 0], ["Ge", "2b", 0, 0, 0.5], ["Te", "8i", 0.1714, 0.1714, 0.2768]], "relaxed_in": "r²SCAN+rVV10", "before_relaxation": {"source": "a calculated one, made by putting other elements into a structure from the Materials Project or the Crystallography Open Database and relaxing it with the learned potential PET-OMat", "space_group": "I-42m", "cell": {"a": 8.768, "c": 7.378}, "sites": [["K", "4c", 0, 0.5, 0], ["Hg", "2a", 0, 0, 0], ["Ge", "2b", 0, 0, 0.5], ["Te", "8i", 0.1677, 0.1677, 0.2776]]}}, "notes_on_the_results": {"notes": ["With a gap as narrow as this crystal's, r²SCAN+rVV10 can put the wrong valley lowest, as it does in Ge.", "Through its 4 Te, Hg shares edges with 2 Ge. Through its 4 Te, Ge shares edges with 2 Hg. That count leaves out K.", "The formation energy is relative to bcc K, solid Hg, diamond Ge and trigonal Te.", "The relaxed crystal is itself among the listed phases, one from Alexandria.", "No moments survive from a start with parallel spins.", "The band gap is indirect, from a point near k = (0.21, 0.21, 0) to the zone-boundary point k = (1, 0, 0). The least direct gap lies at the zone-boundary point k = (1, 0, 0). Here k is in the reciprocal axes of the conventional cell.", "In r²SCAN+rVV10, a gap as narrow as this crystal's is often half the real one, or less."], "on_the_method": {"known_error": "On compounds with a large volume per atom in our tests, it missed measured formation enthalpies by 0.06 eV per atom and volumes by 1.7% on average. Its competing phases and elements may have used any of our builds. Put on one zero, their energies agreed within 0.13 meV per atom in nine of ten, but about one magnetic run in fifty ended in another state."}}, "run_times": {"relaxation_and_ground_state": ["The learned potential PET-MAD, first guess at the structure, which DFT may not use (8 atoms): 11 s on 4 vCPUs (Intel Xeon).", "r²SCAN+rVV10 single point, 4 runs (8 atoms): from 5 s (45 k-points) to 17 s (32 k-points, spin-polarised) on 4 vCPUs (Intel Xeon 6975P-C), summing to 51 s.", "r²SCAN+rVV10 relaxation (8 atoms, 4×4×4 k-mesh, 5 steps): 19 s on 4 vCPUs (Intel Xeon 6975P-C).", "r²SCAN+rVV10 single point with band energies, 2 runs (8 atoms, 5×5×5 k-mesh): 12 s (bands at 22 k-points) and 23 s (bands at 60 k-points) on 4 vCPUs.", "r²SCAN+rVV10+SOC single point with band energies, 2 runs (8 atoms, 45 k-points): 23 s (bands at 9 k-points) and 55 s (with a search for the band edges over many further k-points) on 4 vCPUs (Intel Xeon 6975P-C).", "Together these used 13 vCPU-minutes."]}}